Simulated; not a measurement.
{"what": "Modifying a surface, as before an etch: added HCl, on bare tetragonal SrTiO₃(001), TiO₂-ended", "coverage": "12 HCl molecules in the cell, which is 9.9 per nm², or 3 for each (1×1) cell of the unreconstructed face (a tetragonal cell, with twice the cubic one's area)", "series": "The coverage changes, through 1, 3, 6, 9, 12 and 18 in the cell.", "method": "Plane-wave PAW DFT in our DFT code, with a smooth cutoff centred on 570 eV, a Γ-centred 2×2 mesh, a dipole correction, and Gaussian smearing of 0.02 eV, extrapolated to zero. Slabs and gases were relaxed in r²SCAN+rVV10. RPBE, rev-vdW-DF2 and HSE06 are single points on the r²SCAN+rVV10 structures and lattice, and of those only rev-vdW-DF2 has dispersion. The cell keeps the untreated lattice, so a modified layer can be strained. Energies have no zero-point, thermal or spin–orbit terms, and none is a barrier. Each slab's energy had a search for lower electronic states, spin-polarised ones included (a lighter one in HSE06). Each gas is the lowest of a few shapes, in each functional's own lowest spin, which needn't be the measured ground state.", "starting_surface": "Sr₁₆Ti₂₄O₆₄, over 121.1 Å². The slab was cut from the bulk crystal, with 5 planes, of which the lowest 2 are held. Its back is bare and relaxed. This slab is the plain cut of the crystal's low-temperature form, and leaves out any reconstruction of the real face.", "search": "Basin hopping with short anneals, on the learned potentials PET-MAD-XS and PET-MAD-S (1.6), which have no spin, tried 19,854 structures, with the added atoms on the surface, in its bonds and beneath it. From the lowest, 400 more were tried on another learned potential. In at least one round the lowest there didn't count, as part of its layer had come off or stood too high. The lowest structures at a neighbouring coverage (after a further search) and with other added elements were also tried here, first on a learned potential. The surface's own atoms could move, but none was added or lost. A structure didn't count if a molecule had come off (but for a hydride that hydrogen bonds hold), if two like added atoms had bonded, if one lay among the held atoms, or if it stood over 6 Å above the starting top. DFT calculated 20 of them and relaxed 15, with PET-MAD-S choosing the optimiser's steps. The lowest in this cell needn't be the real surface's form, nor one that it can reach.", "known_errors": "This surface's values haven't been checked against measurements. On elemental metals, r²SCAN+rVV10 overbound 14 measured adatoms by a mean 12% of their bonds (0.41 eV), and RPBE erred by 5%. Against nine measured enthalpies of reactions among main-group gases, the bare electronic energies were off by a mean 2% (0.16 eV) in r²SCAN+rVV10, 8% in RPBE, 5% in rev-vdW-DF2 and 2% in HSE06. Against four of tungsten's fluorides, which also lack spin–orbit coupling, r²SCAN+rVV10 overbound by a mean 7% (0.9 eV). Removal energies haven't been checked against measurements, and aren't etch rates. They can jump by several eV between coverages, with how well the hole heals. Of about 1,600 whose remaining atoms another calculation also reached, a fifth were over 10% lower with the rest in its lowest known form. RPBE's removal energies can be far below the others'. In one test each on Si, TiN and HfO₂, relaxing the slabs in RPBE at its own volume raised them by 1, 5 and 19% (up to 0.65 eV), which closed under a fifth of that difference. A second search, twice as hard and from another seed, ended over 0.05 eV a cell above or below the first in 3 of 78 plain overlayers, and in 33 of 76 rebuilt layers. Those 33 differed by a median 3% of the mean reaction energy (0.04 eV), and four by over 10%. On the same structures and one k-point, VASP differed from our DFT code by a mean 0.7% in both 173 reaction energies (0.01 eV) and 100 removal energies (0.03 eV). Lower structures can still have been missed. A rebuilt layer's shift of levels depends on the structure that its search ended in, which all the methods share. In 76 such layers a second search moved it by a mean 22% (0.24 eV) in r²SCAN+rVV10, and by up to 2 eV, with a change of sign. It moved 78 plain overlayers' shifts by a mean 4%, and seven of those by 0.05 to 0.5 eV.", "lowest_structure_in_r²SCAN+rVV10": "Back bonds broken in the cell: 13. Added atoms that lie beneath a neighbour, other than H on N, O or a halogen: 4. Atoms other than H, N, O, S and halogens that lie over 1.2 Å from the starting places that they best match: 2 Sr (up to 5.5 Å; 2 lifted by over 1.5 Å, and at most 5.5). Still whole: 3 of the 12 HCl.", "reaction_energies_eV (negative is downhill)": [{"reaction": "HCl(g) → HCl(surface, split or whole)", "mean_from_the_starting_surface": {"r²SCAN+rVV10": -1.28, "RPBE": -0.79, "rev-vdW-DF2": -1.13, "HSE06": -1.09}, "methods_on_its_sign": "they agree", "mean_from_9_to_12_in_the_cell": {"r²SCAN+rVV10": -0.5, "RPBE": -0.27, "rev-vdW-DF2": -0.45, "HSE06": -0.36}}], "taking_off_an_atom": {"about": "The energy to take one atom of the surface into the gas, alone or with ligands from within 5 Å. PET-MAD-S ranked up to 12 unlike atoms that have enough within that reach, mostly with only their own and the nearest others, and DFT relaxed what the easiest of those left behind. That had no further search, so each value is an upper bound on its reaction's energy in this cell. A lone atom was taken from a modified site. Bonds and moves are net changes, since a like atom can drop into the hole. Only these products were tried.", "from_this_surface": [{"leaves_as": "SrCl₂(g)", "its_unpaired_electrons_in_r²SCAN+rVV10": 0, "energy_eV": {"r²SCAN+rVV10": 3.88, "RPBE": 2.3, "rev-vdW-DF2": 3.58, "HSE06": 3.03}, "methods_on_the_sign": "they agree", "bonds_cut": {"Sr–O": 1, "Sr–Cl": 3, "Cl–H": 1, "Ti–Cl": 1}, "net_bonds_gained_by_the_rest": {"Cl–H": 1}, "its_ligands": "It had 2 of its 2 ligands already.", "atoms_tried": 2, "largest_move_of_the_rest_Å": 1.8}, {"leaves_as": "TiCl₄(g)", "its_unpaired_electrons_in_r²SCAN+rVV10": 0, "energy_eV": {"r²SCAN+rVV10": 3.82, "RPBE": 1.06, "rev-vdW-DF2": 3.21, "HSE06": 2.47}, "methods_on_the_sign": "they agree", "bonds_cut": {"Cl–H": 2, "Sr–Cl": 2, "Ti–Cl": 3, "Ti–O": 5}, "net_bonds_gained_by_the_rest": {"Sr–O": 1, "Cl–H": 1, "O–H": 1, "Sr–Cl": -1}, "its_ligands": "It had 1 of its 4 ligands, but by the net change it left 1 of those behind, and took 4 from other atoms.", "atoms_tried": 8, "largest_move_of_the_rest_Å": 2.66}, {"leaves_as": "H₂O(g)", "its_unpaired_electrons_in_r²SCAN+rVV10": 0, "energy_eV": {"r²SCAN+rVV10": 1.93, "RPBE": 1.05, "rev-vdW-DF2": 1.68, "HSE06": 1.54}, "methods_on_the_sign": "they agree", "bonds_cut": {"O–H": 1, "Sr–O": 1, "Ti–O": 2}, "net_bonds_gained_by_the_rest": {"Ti–Cl": 1}, "its_ligands": "It had 1 of its 2 ligands, and took 1 from other atoms.", "atoms_tried": 12, "largest_move_of_the_rest_Å": 2.42}]}, "the_modified_layer": {"about": "All in r²SCAN+rVV10, as means over each group. For the surface's own atoms, two numbers are the values before and after the modification. Bonds are judged by distance. A back bond joins two of the starting surface's atoms, other than H and terminal groups, and counts as broken once it's 25% longer or another atom has gone into it. ICOHP (more negative for a stronger covalent bond, and not a bond energy) and the bond order ICOBI come from our DFT code's own, still provisional projection, and compare only between bonds of the same elements. Bader's charges are left out where their basins are in doubt. Löwdin's depend on the projection, and show only trends. An H on an anion can lie near enough to Sr to count as bonded to it, here and in the removals, which is only a contact.", "added_atoms": [{"atoms": "3 Cl, bonded to 1 H and 1 Sr", "height_over_those_Å": 1.32, "Bader_charge_e": -0.41, "Löwdin_charge_e": -0.25, "Cl–Sr": {"length_Å": 3.041, "range_Å": [2.86, 3.14], "ICOHP_eV": -0.88, "ICOBI": 0.12}, "Cl–H": {"length_Å": 1.355, "range_Å": [1.29, 1.49], "ICOHP_eV": -6.79, "ICOBI": 0.78}}, {"atoms": "2 Cl, bonded to 2 Sr and 1 Ti, with at least one of those over 0.6 Å above it", "height_over_those_Å": 0.38, "Bader_charge_e": -0.74, "Löwdin_charge_e": -0.58, "Cl–Sr": {"length_Å": 2.906, "range_Å": [2.86, 2.96], "ICOHP_eV": -0.86, "ICOBI": 0.11}, "Cl–Ti": {"length_Å": 2.506, "range_Å": [2.47, 2.54], "ICOHP_eV": -2.49, "ICOBI": 0.39}}, {"atoms": "2 Cl, bonded to 1 Ti", "height_over_those_Å": 2.29, "Bader_charge_e": -0.6, "Löwdin_charge_e": -0.37, "Cl–Ti": {"length_Å": 2.289, "ICOHP_eV": -4.17, "ICOBI": 0.83}}, {"atoms": "2 Cl, bonded to 1 Sr and 1 Ti", "height_over_those_Å": 1.17, "Bader_charge_e": -0.68, "Löwdin_charge_e": -0.48, "Cl–Sr": {"length_Å": 2.882, "ICOHP_eV": -0.96, "ICOBI": 0.13}, "Cl–Ti": {"length_Å": 2.408, "ICOHP_eV": -3.18, "ICOBI": 0.57}}, {"atoms": "2 Cl, bonded to 1 Sr and 1 Ti, with at least one of those over 0.6 Å above it", "height_over_those_Å": 0.56, "Bader_charge_e": -0.7, "Löwdin_charge_e": -0.52, "Cl–Ti": {"length_Å": 2.43, "ICOHP_eV": -3.04, "ICOBI": 0.52}, "Cl–Sr": {"length_Å": 2.973, "ICOHP_eV": -0.86, "ICOBI": 0.12}}, {"atoms": "1 Cl, bonded to 1 Sr", "height_over_those_Å": 2.15, "Bader_charge_e": -0.66, "Löwdin_charge_e": -0.53, "Cl–Sr": {"length_Å": 2.785, "ICOHP_eV": -1.33, "ICOBI": 0.2}}, {"atoms": "9 H, bonded to 1 O", "height_over_those_Å": 0.54, "Bader_charge_e": 0.6, "Löwdin_charge_e": 0.4, "H–O": {"length_Å": 0.971, "ICOHP_eV": -9.36, "ICOBI": 0.77}}, {"atoms": "3 H, bonded to 1 Cl", "height_over_those_Å": -0.6, "Bader_charge_e": 0.37, "Löwdin_charge_e": 0.27, "H–Cl": {"length_Å": 1.355, "range_Å": [1.29, 1.49], "ICOHP_eV": -6.79, "ICOBI": 0.78}}], "lowest_and_highest_added_atom_over_the_starting_top_Å": [-3.18, 5.82], "mean_distance_to_the_nearest_like_added_atom_Å": {"H": 3.28, "Cl": 3.55}, "the_surface's_atoms": [{"atoms": "9 O, bonded to 1 H of the added atoms", "rise_Å": 0.1, "Bader_charge_e": [-1.26, -1.29], "change_of_Löwdin_charge_e": 0.04, "back_bonds_an_atom": {"before": 4.0, "kept": 3.7, "broken": 0.3, "new": {"Sr": 0.1}}, "kept_back_bonds": {"to": "Sr, Ti", "length_Å": [2.277, 2.476], "ICOHP_eV": [-2.84, -1.75], "ICOBI": [0.436, 0.231]}}, {"atoms": "1 lifted Sr, bonded to 5 Cl of the added atoms", "rise_Å": 4.25, "Bader_charge_e": [1.62, 1.64], "change_of_Löwdin_charge_e": -0.06, "back_bonds_an_atom": {"before": 8.0, "kept": 3.0, "broken": 5.0}, "kept_back_bonds": {"to": "O", "length_Å": [2.678, 2.946], "ICOHP_eV": [-0.63, -0.35], "ICOBI": [0.072, 0.042]}}, {"atoms": "1 lifted Sr, bonded to 7 Cl of the added atoms", "rise_Å": 5.5, "Bader_charge_e": [1.62, 1.65], "change_of_Löwdin_charge_e": -0.07, "back_bonds_an_atom": {"before": 8.0, "kept": 0.0, "broken": 8.0}}, {"atoms": "8 Ti, bonded to 1 Cl of the added atoms", "rise_Å": 0.04, "Bader_charge_e": [2.29, 2.31], "change_of_Löwdin_charge_e": -0.01, "back_bonds_an_atom": {"before": 5.0, "kept": 5.0}, "kept_back_bonds": {"to": "O", "length_Å": [1.929, 1.973], "ICOHP_eV": [-4.84, -4.41], "ICOBI": [0.776, 0.67]}}], "broken_back_bonds_in_the_cell": 13}, "levels_eV": {"about": "The edges are the highest filled and lowest empty levels on the mesh, from the vacuum over the top face. The whole slab's are often states of its untreated back, so the upper half's take only levels with a third or more of their weight above about the starting slab's middle, and can jump by 1 eV or more as a level crosses that share. They are a thin slab's, which may be surface states, and aren't the bulk's ionisation energy or electron affinity.", "edges": {"r²SCAN+rVV10": {"before": {"whole_slab": [-5.5, -3.78], "upper_half": [-5.5, -3.78]}, "after": {"whole_slab": [-7.24, -5.67], "upper_half": [-7.94, -5.67]}}, "HSE06": {"before": {"whole_slab": [-6.16, -3.3], "upper_half": [-6.16, -3.3]}, "after": {"whole_slab": [-7.98, -5.26], "upper_half": [-8.59, -5.26]}}}, "rise_of_the_vacuum_level_over_the_held_atoms'_potential": {"r²SCAN+rVV10": 1.73, "RPBE": 1.75, "rev-vdW-DF2": 1.55, "HSE06": 1.81}}, "other_structures": {"others_that_r²SCAN+rVV10_relaxed_to_within_0.01_to_0.2_eV_a_cell": 5, "some_with_other_sites_or_bonds (which needn't be the next lowest)": [{"r²SCAN+rVV10_energy_above_this_one_eV_a_cell": 0.19, "added_atoms": "8 H bonded to 1 O; 4 Cl bonded to 1 Sr and 1 Ti; 4 H bonded to 1 Cl; 2 Cl bonded to 1 H; 2 Cl bonded to 1 H and 1 Sr; 2 Cl bonded to 1 Ti; 2 Cl bonded to 2 Sr and 1 Ti. Broken bonds of the surface's own: 8."}, {"r²SCAN+rVV10_energy_above_this_one_eV_a_cell": 1.72, "added_atoms": "8 Cl bonded to 1 Ti; 8 H bonded to 1 O; 4 Cl bonded to 1 H; 4 H bonded to 1 Cl. Broken bonds of the surface's own: 0."}]}, "structure": {"about": "Relaxed in r²SCAN+rVV10, in Cartesian Å, and without its 24 deepest atoms.", "cell": [[11.005, 0.0, 0.0], [0.0, 11.005, 0.0], [0.0, 0.0, 27.0]], "added": ["Cl 6.54 5.44 15.60", "H 4.94 5.44 15.22", "Cl 10.04 7.49 15.12", "Cl 10.06 3.49 15.11", "Cl 3.47 5.43 15.00", "H 10.13 2.68 14.11", "H 10.12 8.28 14.10", "Cl 10.99 5.49 12.19", "Cl 2.67 8.30 12.15", "Cl 2.65 2.56 12.14", "Cl 8.20 8.15 12.14", "Cl 8.19 2.82 12.14", "Cl 0.09 10.95 12.12", "Cl 5.74 5.53 12.11", "Cl 5.61 10.97 12.10", "H 4.71 8.97 10.79", "H 10.25 8.93 10.78", "H 9.01 0.70 10.76", "H 3.56 0.74 10.74", "H 10.34 3.38 10.67", "H 4.91 3.25 10.66", "H 8.69 5.80 9.53", "H 3.25 5.88 9.29", "H 7.61 6.09 6.60"], "others": ["Sr 8.31 5.49 13.45", "Sr 2.88 5.44 12.20", "O 4.45 3.75 9.97", "O 9.93 9.21 9.91", "O 9.35 1.01 9.91", "O 4.42 9.22 9.90", "O 9.98 3.75 9.86", "O 3.87 1.01 9.86", "O 3.81 6.45 9.84", "Ti 5.71 0.04 9.83", "O 1.65 4.34 9.82", "Ti 0.17 0.05 9.82", "Ti 2.61 8.28 9.75", "Ti 2.61 2.82 9.74", "Ti 8.14 8.25 9.73", "O 1.13 7.07 9.72", "Ti 8.14 2.83 9.70", "O 9.35 6.50 9.70", "O 7.10 9.78 9.67", "Ti 0.14 5.55 9.65", "Ti 5.69 5.54 9.64", "O 1.57 9.79 9.63", "O 6.71 1.56 9.63", "O 1.17 1.56 9.60", "O 6.67 7.06 9.60", "O 7.11 4.31 9.60", "O 5.42 10.97 7.88", "O 10.86 10.97 7.88", "O 2.86 8.31 7.88", "O 2.86 2.70 7.88", "O 8.41 2.65 7.87", "O 8.40 8.40 7.86", "O 5.34 5.42 7.85", "O 0.02 5.42 7.85", "Sr 10.98 8.25 7.78", "Sr 8.26 0.05 7.77", "Sr 2.78 0.01 7.76", "Sr 5.45 8.27 7.76", "Sr 5.45 2.77 7.75", "Sr 10.96 2.80 7.71", "O 7.06 6.69 6.07", "O 1.32 9.56 5.95", "O 1.46 1.29 5.95", "Ti 5.32 5.45 5.93", "O 6.98 1.29 5.93", "Ti 2.69 8.18 5.93", "Ti 8.32 8.36 5.92", "Ti 2.68 2.82 5.92", "Ti 10.92 5.51 5.92", "Ti 11.00 0.05 5.92", "Ti 5.42 0.01 5.91", "Ti 8.19 2.82 5.91", "O 6.81 9.48 5.90", "O 6.78 4.01 5.89", "O 4.21 1.44 5.88", "O 4.07 9.71 5.87", "O 9.75 6.98 5.85", "O 9.73 1.43 5.85", "O 1.45 6.84 5.85", "O 1.29 4.00 5.84", "O 9.57 9.71 5.84", "O 9.59 4.17 5.83", "O 4.30 7.00 5.81", "O 4.07 4.15 5.79", "O 10.99 0.02 3.94", "O 10.99 5.52 3.94", "O 5.49 0.02 3.94", "O 5.49 5.52 3.94", "O 2.76 2.79 3.94", "O 2.76 8.29 3.94", "O 8.26 2.79 3.94", "O 8.26 8.29 3.94", "Sr 11.00 2.71 3.84", "Sr 11.00 8.21 3.84", "Sr 5.50 2.71 3.84", "Sr 5.50 8.21 3.84", "Sr 2.74 10.96 3.84", "Sr 2.74 5.46 3.84", "Sr 8.24 10.96 3.84", "Sr 8.24 5.46 3.84"]}, "run_times": ["r²SCAN+rVV10 relaxation of the starting surface in our DFT code, with other functionals' single points (104 atoms): 1,175 s on 16 vCPUs (Intel Xeon).", "r²SCAN+rVV10 relaxations of a gas in our DFT code, with other functionals' single points, 4 runs (2 to 5 atoms): 163 to 800 s each on 8 vCPUs (AMD EPYC).", "relaxations with the treatment undone, on the learned potential PET-MAD-S (1.6): 36 s on 16 vCPUs (AMD EPYC 9755).", "HSE06 single points in our DFT code, from r²SCAN+rVV10's states, 2 runs (104 to 128 atoms): 51 to 151 s each on one H100.", "basin hopping on the learned potentials PET-MAD-XS and PET-MAD-S (1.6), 4 runs (128 atoms): 2,446 to 5,369 s each on 16 vCPUs (AMD EPYC, Intel Xeon).", "random changes to structures, with no calculation, 2 runs: 10 s each on 4 vCPUs (AMD EPYC).", "relaxations with a learned potential, and not DFT, 8 runs (128 atoms): 2 to 19 s each on one shared H100.", "r²SCAN+rVV10 relaxations of a coverage's candidates in our DFT code, with other functionals' single points (128 atoms): 3,763 s on 16 vCPUs (AMD EPYC).", "r²SCAN+rVV10 relaxations of the surfaces that products leave behind, in our DFT code, with other functionals' single points (125 atoms): 4,075 s on 16 vCPUs (Intel Xeon 6975P-C)."]}